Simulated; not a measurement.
{"formula": "NbSbO4", "space_group": "Pna2_1", "property": "the electronic and static permittivities, Born charges and optical vibrations at Γ", "method": {"name": "the dielectric response, starting from the crystal as relaxed in r²SCAN+D4", "program": "our DFT code", "run_in": "r²SCAN+D4", "as_run": ["Our DFT code calculated the response to a field by perturbation theory in r²SCAN, and the vibrations at Γ from displacements in r²SCAN+D4, for the relaxed crystal."], "by_quantity": ["birefringence: r²SCAN, of the electrons alone, at long wavelengths; in size", "electronic permittivity: r²SCAN", "refractive index: r²SCAN, of the electrons alone, at long wavelengths"], "in_general": "Perturbation theory gives the electronic permittivity and, except in most magnets, the Born charges. Where it can't take the ground state's functional, another stands in. Harmonic vibrations give the ions' part. Against measurements, r²SCAN's electronic permittivity was typically 5% off (HSE06's 2%), at worst 31% high or 66% low, and the top frequency 3%. Across 120 crystals, r²SCAN's static permittivity was typically 4% off below 20, and 21% above. Our DFT code gives the electrons' response and force constants. A repeat uses VASP. Our own scripts take slopes where runs give only forces or Berry phases, impose symmetry and sum rules, find the modes, and apply Gonze and Lee's formulas."}, "notes": ["Our DFT code calculated the response to a field by perturbation theory in r²SCAN, and the vibrations at Γ from displacements in r²SCAN+D4, for the relaxed crystal."], "values": {"electronic_permittivity": "5.7 (in r²SCAN)", "static_permittivity": 64.6, "refractive_index": "2.388 (in r²SCAN)", "birefringence": "0.048 (in r²SCAN)", "lowest_optical_vibration_at_Γ_in_cm⁻¹": 48, "highest_vibration_at_Γ_without_the_longitudinal_shift_in_cm⁻¹": 901, "highest_vibration_at_Γ_with_the_longitudinal_shift_in_cm⁻¹": 911}, "structure": {"cell": {"a": 5.545, "b": 4.9, "c": 11.876}, "sites": [["Nb", "4a", 0.1053, 0.0146, 0], ["Sb", "4a", 0.0434, 0.4562, 0.2534], ["O", "4a", 0.0768, 0.6985, 0.4343], ["O", "4a", 0.1438, 0.2153, 0.5372], ["O", "4a", 0.1444, 0.8341, 0.8353], ["O", "4a", 0.1735, 0.1679, 0.1454]], "relaxed_in": "r²SCAN+D4", "starting_structure": "a measured one from the Crystallography Open Database"}, "notes_on_the_results": {"notes": ["Electronic permittivity ε∞, with the ions held: 5.72 along a, 5.58 along b and 5.81 along c, with a mean of 5.70. Well below the gap and above the vibrations, the mean gives a refractive index of 2.388, and the birefringence is 0.048.", "Born charges in e, as means over directions: Nb +7.52 (principal values +6.65, +7.64 and +8.26), Sb +4.32 (principal values +3.27, +4.14 and +5.56), O1 −3.18 (principal values −5.61, −2.77 and −1.17), O2 −3.04 (principal values −6.29, −1.49 and −1.32), O3 −2.60 (principal values −3.69, −3.07 and −1.05), O4 −3.02 (principal values −5.46, −2.54 and −1.05). For a shift and a field along c they are +6.94, +5.03, −2.95, −1.49, −3.06 and −4.47.", "Static permittivity, with the ions free and the cell held: 28.9 along a, 42.4 along b and 123 along c, with a mean of 64.6. Of the 58.9 that the ions add to the mean, 19.7 comes from the vibration at 48 cm⁻¹ (kinetic energy 61% Sb, 20% O and 19% Nb) and 11.6 from that at 100 cm⁻¹ (42% O, 30% Sb and 28% Nb). The polar vibrations' mean frequency, weighted by what each adds and taken over inverse squares, is 73 cm⁻¹.", "Optical vibrations at Γ, without the longitudinal shift, run from 48 to 901 cm⁻¹, and number 69. The lowest one's kinetic energy is 61% Sb, 20% O and 19% Nb, and the highest one's 98% O. With the field that a long polar wave brings, the highest frequency in any direction is 911 cm⁻¹."]}, "run_times": {"this_calculation": ["Our DFT code, r²SCAN+D4 finite-difference Γ-point phonons with their ground state (24 atoms, 36 k-points): 6.3 min on 16 vCPUs (Intel Xeon).", "Our DFT code, r²SCAN DFPT permittivity and Born charges with their ground state (24 atoms, 36 k-points, further k-points of its own for the field's response): 47 s on 16 vCPUs (AMD EPYC).", "Together these used 1.9 vCPU-hours."]}}